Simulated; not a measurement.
{"formula": "La2PdO4", "space_group": "I4/mmm", "property": "Raman spectrum", "method": {"name": "harmonic modes at Γ, from force constants by perturbation theory in r²SCAN", "program": "The DFT code, with our own scripts for the modes and their symmetries", "known_error": "In our tests on 8 metals, half of 23 measured Raman lines were met within 2.1%, but three were 13 to 15% off; none of those crystals had an imaginary mode at Γ."}, "notes": ["The lines' areas aren't calculated.", "The k-points can move a metal's low modes far: in our tests a denser mesh raised one by half in one metal, and made a large imaginary one real in another.", "Wavevectors q are in the reciprocal axes of the conventional cell.", "The remaining notes are on the crystal's structure and ground state.", "A real form can lie above another if it is made at high pressure or temperature. DFT can also misrank two forms, as r²SCAN puts rutile above anatase, and hcp Co above bcc."], "caution": "Some of these results are doubtful; see the notes after them.", "structure": {"cell": {"a": 4.065, "c": 12.587}, "sites": [["La", "4e", 0, 0, 0.3493], ["Pd", "2a", 0, 0, 0], ["O", "4c", 0, 0.5, 0], ["O", "4d", 0, 0.5, 0.25]], "relaxed_in": "r²SCAN", "starting_structure": "a measured one from the Crystallography Open Database"}, "values": {"lines_allowed_by_symmetry": 4, "strongest_line_cm-1": null, "strongest_line_percent_of_area": null, "strongest_line_efficiency_1e-9_per_cm_per_sr": null, "total_efficiency_1e-9_per_cm_per_sr": null, "lines": [{"frequency_cm-1": 121, "symmetry": "Eg", "kinetic_energy_and_motion": "La 100%"}, {"frequency_cm-1": 221, "symmetry": "A1g", "kinetic_energy_and_motion": "La 100%"}, {"frequency_cm-1": 297, "symmetry": "B1g", "kinetic_energy_and_motion": "O 100%"}, {"frequency_cm-1": 434, "symmetry": "Eg", "kinetic_energy_and_motion": "O 100%"}], "optical_modes_by_where_symmetry_allows_them": {"Raman": "A1g + B1g + 2Eg", "infrared": "3A2u + 4Eu", "neither Raman nor infrared": "B2u"}}, "ground_state": {"method": "r²SCAN", "program": "dft", "energy_above_hull_meV_per_atom": 43, "magnetic_order": "none"}, "notes_on_the_results": {"notes": ["In r²SCAN the crystal has no gap, so any laser would be in resonance.", "An imaginary frequency means that in r²SCAN the crystal would distort along that vibration. Moving the atoms along the vibration at 67i cm⁻¹ would lower the space group to I4mm.", "An imaginary mode, A2u at 67i cm⁻¹, isn't Raman-active, and so isn't among the lines.", "Its harmonic spectrum, by frozen waves, has a mode of 184i cm⁻¹ at q = (1/2, 1/2, 1/2), so the crystal may distort at 0 K, and all of this is for the undistorted structure.", "The remaining notes are on the crystal's structure and ground state.", "Another structure of this formula, one from Alexandria in space group Cmce, lies 18 meV per atom below the crystal."]}, "run_times": {"this_property": ["r²SCAN DFPT Γ-point phonons with their ground state (7 atoms, 864 k-points): 11 min on 16 vCPUs (Intel Xeon)."]}}